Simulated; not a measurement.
{"formula": "TiTaGe2Sb2", "space_group": "P4mm", "property": "surface energy and work function", "of": {"face": "(1 0 1)", "terminations": ["half a plane of Sb, with Ge at 0.37 Å beneath it as cut", "half a plane of Sb, with Sb at 0.92 Å beneath it as cut"]}, "method": {"name": "r²SCAN on a slab", "program": "dft", "known_error": "In our r²SCAN tests, work functions were 0.2 eV too low on average and up to 0.7 (37 faces of 16 crystals), and five elements' mean surface energies within 21% of measurement; compounds' are untested."}, "notes": ["The surface stress is rough: in our test on one face of a metal, it went from 0.8 to 1.9 N/m with the mesh and the thickness.", "The cut leaves half of one plane on each side, and a face that ends in a whole plane can have very different values.", "The cut breaks 7.5 Ti–Sb (2.85 to 2.99 Å), 6.0 Ge–Ge (2.63 Å), 6.0 Sb–Sb (3.23 Å), 6.0 Ta–Sb (2.88 Å), 3.0 Ta–Ge (2.75 Å) and 3.0 Ti–Ge (2.74 Å) bonds per nm², for the two new faces together.", "The slab's two sides differ, so its energy and stress are their means, and any pair of numbers is in the order of the terminations.", "The slab is bare and stoichiometric. A learned potential (PET-OMat) chose its cut and starting positions, from which r²SCAN relaxed it, with its middle held. A reconstruction may have been missed, and no other thickness was tried.", "The values leave out spin–orbit coupling."], "structure": {"cell": {"a": 3.712, "c": 8.223}, "sites": [["Ti", "1a", 0, 0, 0], ["Ta", "1b", 0.5, 0.5, 0.4923], ["Ge", "2c", 0.5, 0, 0.2449], ["Sb", "1a", 0, 0, 0.6365], ["Sb", "1b", 0.5, 0.5, 0.865]], "relaxed_in": "r²SCAN", "starting_structure": "a calculated one from the Open Quantum Materials Database", "slab": {"atoms": 60, "thickness_A": 16.9, "surface_cell": {"a": 7.42, "b": 9.02, "gamma": 90.0}}}, "values": {"mean_surface_energy_J_per_m2": 1.39, "work_function_eV": [4.64, 4.64], "mean_tensile_surface_stress_averaged_over_directions_N_per_m": 1.5, "outer_atoms_move_out_from_slab_middle_A": [{"Sb": 0.09}, {"Sb": -0.04}]}, "ground_state": {"method": "r²SCAN", "program": "dft", "energy_above_hull_meV_per_atom": 4, "magnetic_order": "none"}, "notes_on_the_results": {"notes": ["Another cut of this face gives 1.32 J/m², as the mean of its two sides."]}, "run_times": {"this_property": ["The learned potential PET-OMat, first guess at the structure, which DFT may not use (6 atoms): 8 s on 4 vCPUs (Intel Xeon).", "The learned potential PET-OMat, screening and relaxations of candidate slabs, 3 runs (at most 112 atoms): from 34 s (1 face) to 93 s (12 faces) on 16 vCPUs, summing to 2.9 min.", "r²SCAN relaxation in a fixed cell, 5 runs (cell with vacuum): from 16 s (12 atoms, 100 k-points, 4 steps) to 4.3 min (60 atoms, 20 k-points, 8 steps) on 16 vCPUs (Intel Xeon), summing to 8.7 min.", "r²SCAN single point, 4 runs: from 36 s to 99 s (both of those: 6 atoms, 1,800 k-points) on 4 vCPUs (Intel Xeon), summing to 4.1 min.", "r²SCAN single point, 6 runs: from 31 s (12 atoms, 1,080 k-points) to 3.1 min (48 atoms, 60 k-points, cell with vacuum) on 16 vCPUs (Intel Xeon), summing to 9.5 min.", "Together these used 5.9 vCPU-hours.", "These runs were for 5 cuts of its faces together."]}}